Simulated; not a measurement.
{"formula": "Mg5TiRh6", "space_group": "Cmmm", "property": "relaxed structure and formation energy", "method": {"name": "r²SCAN", "program": "dft", "known_error": "On alloys and other crystals with few anions or none in our tests, it missed measured formation enthalpies by 0.05 eV per atom and volumes by 1.5% on average. Its competing phases and elements may have used any of our builds. Put on one zero, their energies agreed within 0.13 meV per atom in nine of ten, but about one magnetic run in fifty ended in another state."}, "notes": ["A learned potential took the relaxation's first steps, and DFT finished it. No distortion of lower symmetry was looked for, except any that an order of spins or orbitals brings, so the crystal may be unstable against one.", "The hull is built from a list of measured and predicted phases of these elements, in the same method. Most of those were relaxed by a learned potential and then loosely by DFT, which in a few left the potential's cell as it was.", "In our tests the cohesive energies of 22 transition metals missed by 0.4 eV per atom on average, and a compound carries its elements' errors in proportion.", "The states at the Fermi level are averaged over about 0.1 eV.", "A label such as Mg1 counts that element's sites, in the structure's order.", "The formation energy is relative to hcp Mg, ω-Ti (lower in r²SCAN than its usual form) and fcc Rh.", "Our list of phases has no other structure of this formula, so none was compared."], "values": {"formation_energy_eV_per_atom": -0.624, "energy_above_hull_meV_per_atom": 0, "cohesive_energy_eV_per_atom": 4.45, "band_gap_eV": 0.0, "states_at_fermi_level_per_eV_per_atom": 0.41, "unenhanced_sommerfeld_coefficient_mJ_per_K2_per_mol_of_atoms": 0.96, "density_g_per_cm3": 7.43, "volume_Å3_per_atom": 14.66, "magnetic_order": "none", "dimensions_of_bonding": 3, "is_polar": false, "nearest_neighbours_Å": {"Ti–Rh": 2.6, "Mg–Rh": 2.64}, "neighbours": {"Mg1": "8 Rh (4 at 2.64 and 4 at 2.71 Å), 4 Mg at 3.08 Å and 2 Ti at 3.09 Å", "Mg2": "8 Rh (4 at 2.69, 2 at 2.70 and 2 at 2.73 Å) and 6 Mg (2 at 3.07, 2 at 3.08 and 2 at 3.09 Å)", "Mg3": "8 Rh (4 at 2.66 and 4 at 2.67 Å), 4 Mg (2 at 3.03 and 2 at 3.09 Å) and 2 Ti at 3.11 Å", "Ti": "8 Rh (4 at 2.60 and 4 at 2.64 Å) and 6 Mg (2 at 3.09 and 4 at 3.11 Å)", "Rh1": "2 Ti at 2.64 Å, 6 Mg (2 at 2.67, 2 at 2.70 and 2 at 2.71 Å) and 5 Rh (1 at 2.99 and 4 at 3.04 Å)", "Rh2": "1 Ti at 2.60 Å, 7 Mg at 2.64 to 2.73 Å and 6 Rh at 3.03 to 3.16 Å"}, "lowest_mixture_of_other_formulas": [{"formula": "Mg3TiRh4", "space_group": "P4/mmm", "share_of_atoms": 0.667, "formation_energy_eV_per_atom": -0.688, "structure_is_from": "OQMD"}, {"formula": "MgRh", "space_group": "Pm-3m", "share_of_atoms": 0.333, "formation_energy_eV_per_atom": -0.467, "structure_is_from": "the Materials Project"}], "energy_above_that_mixture_meV_per_atom": -9}, "structure": {"cell": {"a": 4.362, "b": 13.04, "c": 6.186}, "sites": [["Mg", "2a", 0, 0, 0], ["Mg", "4i", 0, 0.3328, 0], ["Mg", "4j", 0, 0.3304, 0.5], ["Ti", "2d", 0, 0, 0.5], ["Rh", "4l", 0, 0.5, 0.2587], ["Rh", "8n", 0, 0.1621, 0.255]], "relaxed_in": "r²SCAN", "before_relaxation": {"source": "a calculated one from the Alexandria database", "space_group": "Cmmm", "cell": {"a": 4.398, "b": 13.136, "c": 6.251}, "sites": [["Mg", "2a", 0, 0, 0], ["Mg", "4i", 0, 0.3326, 0], ["Mg", "4j", 0, 0.3307, 0.5], ["Ti", "2d", 0, 0, 0.5], ["Rh", "4l", 0, 0.5, 0.2582], ["Rh", "8n", 0, 0.162, 0.2554]]}}, "notes_on_the_results": {"notes": ["The relaxed crystal is itself among the listed phases, one from Alexandria.", "No lower state came from starting with parallel spins."]}, "run_times": {"relaxation_and_ground_state": ["The learned potential PET-MAD, first guess at the structure, which DFT may not use (12 atoms): 18 s on 4 vCPUs (Intel Xeon).", "r²SCAN single point, 5 runs (12 atoms): from 10 s (192 k-points, light settings) to 21 s (480 k-points) on 4 vCPUs (AMD EPYC), summing to 75 s.", "r²SCAN relaxation (12 atoms, 216 k-points, 4 steps): 10 s on 16 vCPUs (AMD EPYC).", "r²SCAN single point with band energies (12 atoms, 270 k-points, bands at 204 k-points): 20 s on 16 vCPUs (Intel Xeon).", "Together these used 14 vCPU-minutes."]}}